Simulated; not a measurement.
{"formula": "PtZnGa", "space_group": "P4/nmm", "property": "Bader charges", "method": {"name": "r²SCAN, with Bader's analysis of the density", "program": "our DFT code", "known_error": "In our tests on over 100 crystals, our DFT code's and VASP's mean charges of an element differed by 0.01 e in the median, and by about 0.3 e at most, in perchlorates, where our DFT code's match a calculation with all the electrons."}, "notes": ["A Bader charge is not an oxidation state: in a salt it's usually smaller, and in an alloy it also counts how the atoms share the space.", "Our own script averages the atoms' charges, and gives any maximum of the density on a bond between two like atoms of a non-metal or metalloid to those atoms.", "Electrons between the atoms, as in an electride, count as an atom's unless the density has a maximum there.", "The values leave out spin–orbit coupling."], "values": {"mean_charges_e": {"Pt": -1.26, "Zn": 0.51, "Ga": 0.75}, "mean_basin_volumes_Å3": {"Pt": 23.9, "Zn": 14.1, "Ga": 13.8}}, "structure": {"origin_choice": 2, "cell": {"a": 4.192, "c": 5.899}, "sites": [["Pt", "2c", 0.25, 0.25, 0.2602], ["Zn", "2a", 0.75, 0.25, 0], ["Ga", "2b", 0.75, 0.25, 0.5]], "relaxed_in": "r²SCAN", "starting_structure": "a calculated one from the Alexandria database"}, "ground_state": {"method": "r²SCAN", "program": "our DFT code", "energy_above_hull_meV_per_atom": 44, "magnetic_order": "none"}, "notes_on_the_results": {"notes": ["The remaining notes are on the crystal's structure and ground state.", "Another structure of this formula, one from Alexandria in space group P4_2/mmc, lies 9 meV per atom below the crystal."]}, "run_times": {"this_property": ["Our DFT code, r²SCAN single point with Bader charges (6 atoms, 810 k-points): 21 s on 4 vCPUs (Intel Xeon)."]}}